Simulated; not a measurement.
{"case": "H as an interstitial at the interface of C49-TiSi₂(021) on Si(110)", "method": "The results below are calculated by density functional theory, and not measured. Each follows the name of its functional. The learned potential PET-MAD relaxed 330 starting structures. From its lowest, the roomiest holes, forms found in other regions and displacements of the best, r²SCAN in our DFT code (PAW, 500 eV, Gaussian smearing of 0.1 eV) relaxed 37 to 0.02 eV/Å on a shifted 3×3 k-mesh, and gave the listed sites' values on 5×5. The slab has a dipole correction. Its two ends are held, at the distance that PET-MAD's relaxation or else the clean cell gave, unless r²SCAN's stress across it was over 0.3 GPa and so reset that. HSE06, also in our DFT code, ran on the whole cell at r²SCAN's structures. Its value is its difference from r²SCAN on 3×3, added to r²SCAN's. Taking that on 2×2 instead moves the energies and shifts that are given by up to 0.01 eV. For 4 of HSE06's sites our DFT code warned that a state with a gap or unpaired electrons might lie lower, which wasn't pursued. Band edges are the bulk crystal's in the same functional, placed in the cell by the potential at its atoms. For the lower density, only each region's lowest site, and any undistorted rival of a distorted one, were relaxed again by r²SCAN in a wider cell, with spin where they had it and values on 2×3. The meshes leave a change of under about 0.03 eV between the densities unresolved. A site has spin only where a moment is given. Nothing has spin–orbit coupling.", "check_against_measurements": "This method failed its check against measurements: r²SCAN missed 14 segregation and partition energies at silicides and germanides by 0.46 eV (root mean square), against 0.28 eV for guessing zero, though nearly all of those rest on one study each and about half weren't at equilibrium. Its shifts at the lowest site missed 22 measured changes in the effective barrier, mostly at unknown densities of dopant, by 0.26 eV, against 0.29 eV for guessing no change, and had the right sign for only 11 of the 15 that were 0.1 eV or more. No measurement tested the segregation energy from the semiconductor's interior, which site is lowest, the barriers themselves, or any value in HSE06 or at the lower density.", "numerical_checks": "In 24 cases at contacts, r²SCAN single points in VASP came within 0.08 eV of our DFT code's for one segregation energy each and any shift, and a finer k-mesh moved those by up to 0.04 eV. A longer search found no lower site for that energy but for a form of Se in Si that only a dense sheet can take. A slab thinner by a fifth moved four dopants' energies at one contact by up to 0.07 eV from the semiconductor's interior and 0.13 eV from the metal's.", "limits": "This is one ordered interface at 0 K, with one dopant atom in each cell. It has no steps, dislocations, vacancies, clusters or second phases, which can dominate a real sample, and nothing tests whether so much of the dopant would dissolve.", "interface": "Calculated figures here are r²SCAN's, unless another method is named. C49-TiSi₂ (space group Cmcm, with a = 3.53, b = 13.52 and c = 3.57 Å before straining) is laid with its (021) face on Si(110), and its [−1 0 0] direction along the semiconductor's [0 0 1]. The semiconductor has r²SCAN's own lattice, and the contact is strained to fit it, by +2.9% along that direction and +0.8% across it. That leaves it under a mean tension of 3.5 GPa, which a relaxed film lacks. That stress lowers a dopant's energy inside the contact by about 0.11 eV for each 5 Å³ that it adds, and does the opposite for one that shrinks the crystal. This orientation was picked because it fits a small cell, and needn't be the one in which a real film grows. The Si ends in a plane of 8 Si. The next plane has 1 Si, and the one over it 3 Si. The bonds from the semiconductor to the contact, up to 1.2 times the sum of the covalent radii, are 12 Si–Ti of 2.58 to 3.14 Å and 5 Si–Si of 2.30 to 2.45 Å. The slab has 29 Å of the semiconductor under 16 Å of the contact. The contact's far face is held on the strained crystal's sites, and is bare. Hydrogen closes every bond of the semiconductor's far face. The learned potential PET-MAD searched over where each crystal ends and how the two lie, with single atoms of Ti and Si added or removed, and r²SCAN relaxed 10 of its lowest structures. The lowest of those was taken. Short anneals with that potential then found no lower arrangement of the same atoms. The search may have missed a lower structure, and kept only abrupt ones, so any mixing or further reaction of the two crystals is left out. The structure wasn't compared with a measured one.", "definitions": "The segregation energy is that of the cell with H on the lowest site found at the interface, less that with it on the lowest found in one side's interior, both as an interstitial. It is negative where the dopant prefers the interface, which reaches from about 3.8 Å under the boundary to 3.2 Å over it. The boundary is the height at which Si, below, meets C49-TiSi₂. The energies in sites count from that lowest site at the interface. Every cell is neutral and has one dopant, so in an interior too the dopants form a sheet. Its carriers can pass to the other side, 1 to 2 nm away, so that reference isn't a bulk crystal's at a set Fermi level. The shift is the doped cell's barrier for electrons less the clean cell's, from the electrostatic potential at the deep atoms of each side, so that it includes any band bending in the first 1 to 2 nm. The barrier for holes changes by as much the other way. A barrier lies between the Fermi level and a band edge of bulk Si, and is negative where the Fermi level is in that band. H was also tried in place of Si or Ti, with DFT only where the potential put that near the lowest. Sites that replace different atoms are compared at the chemical potentials that the crystals Si and TiSi₂ set.", "warnings": ["In r²SCAN the fit leaves C49-TiSi₂ under a mean tension of 3.5 GPa, which can move a misfitting dopant's energy there by tenths of an eV from a relaxed film's."], "dopant_density_in_1e14_per_cm2": 1.19, "segregation_energy_eV": {"from the interior of Si": {"r2SCAN": -1.72, "HSE06": -1.81}, "from the interior of C49-TiSi₂": {"r2SCAN": -1.04, "HSE06": -1.03}}, "electron_barrier_shift_eV": {"r2SCAN": -0.1, "HSE06": -0.11}, "lowest_site_at_the_interface": {"relaxed_in": "r2SCAN", "place": "the interface", "sort": "as an interstitial", "height_over_the_boundary_A": 0.2, "neighbours": "1 Si at 1.60 Å and 2 Ti at 2.08 to 2.40 Å"}, "partition_energy_eV": {"inside C49-TiSi₂ less inside Si": {"r2SCAN": -0.68, "HSE06": -0.78}}, "barriers_eV": {"r2SCAN": {"clean": {"for electrons": 0.41, "for holes": 0.37}, "doped": {"for electrons": 0.31, "for holes": 0.47}}, "HSE06": {"clean": {"for electrons": 0.56, "for holes": 0.59}, "doped": {"for electrons": 0.45, "for holes": 0.7}}}, "at_a_lower_density_in_r2SCAN": {"dopant_density_in_1e14_per_cm2": 0.6, "segregation_energy_eV": {"from the interior of Si": -1.7, "from the interior of C49-TiSi₂": -1.03}, "electron_barrier_shift_eV": -0.04, "neighbours_at_the_interface": "1 Si at 1.60 Å and 2 Ti at 2.06 to 2.36 Å"}, "sites": [{"relaxed_in": "r2SCAN", "place": "the interior of Si", "sort": "as an interstitial", "height_over_the_boundary_A": -13.3, "neighbours": "2 Si at 1.61 Å", "counts_as_the_interface": false, "energy_eV": {"r2SCAN": 1.72, "HSE06": 1.81}, "raises_the_upper_ends_levels_against_the_lowers_by_eV": {"r2SCAN": 0.39}}, {"relaxed_in": "r2SCAN", "place": "the interface", "sort": "as an interstitial", "height_over_the_boundary_A": 0.0, "neighbours": "1 Si at 1.72 Å and 1 Ti at 1.84 Å", "counts_as_the_interface": true, "energy_eV": {"r2SCAN": 0.1}, "electron_barrier_shift_eV": {"r2SCAN": -0.05}}, {"relaxed_in": "r2SCAN", "place": "the interface", "sort": "as an interstitial", "height_over_the_boundary_A": 0.2, "neighbours": "1 Si at 1.63 Å and 1 Ti at 1.91 Å", "counts_as_the_interface": true, "energy_eV": {"r2SCAN": 0.08}, "electron_barrier_shift_eV": {"r2SCAN": -0.02}}, {"relaxed_in": "r2SCAN", "place": "the interface", "sort": "as an interstitial", "height_over_the_boundary_A": 0.2, "neighbours": "1 Si at 1.60 Å and 2 Ti at 2.08 to 2.40 Å", "counts_as_the_interface": true, "energy_eV": {"r2SCAN": 0.0, "HSE06": 0.0}, "electron_barrier_shift_eV": {"r2SCAN": -0.1, "HSE06": -0.11}}, {"relaxed_in": "r2SCAN", "place": "the interface", "sort": "as an interstitial", "height_over_the_boundary_A": 0.3, "neighbours": "1 Si at 1.69 Å and 1 Ti at 1.82 Å", "counts_as_the_interface": true, "energy_eV": {"r2SCAN": 0.02, "HSE06": -0.04}, "electron_barrier_shift_eV": {"r2SCAN": -0.01, "HSE06": 0.0}}, {"relaxed_in": "r2SCAN", "place": "the interior of C49-TiSi₂", "sort": "in place of Si", "height_over_the_boundary_A": 8.8, "neighbours": "3 Ti at 2.02 to 2.03 Å", "replaces_atom": 197, "moved_off_that_site_A": 1.2, "counts_as_the_interface": false, "energy_eV": {"r2SCAN": 1.1}}, {"relaxed_in": "r2SCAN", "place": "the interior of C49-TiSi₂", "sort": "as an interstitial", "height_over_the_boundary_A": 9.3, "neighbours": "2 Si at 1.76 to 1.78 Å and 2 Ti at 1.89 to 1.90 Å", "counts_as_the_interface": false, "energy_eV": {"r2SCAN": 1.04, "HSE06": 1.03}}], "change_in_an_electrons_potential_energy": {"about": "In r²SCAN, with the dopant on that lowest site: the median over the other atoms in slices of 4 Å, against the deep atoms of Si.", "height_over_the_boundary_A": [-30, -27, -22, -17, -13, -9, -6, -2, 2, 6, 10, 14, 16], "eV": [0.0, 0.0, 0.0, 0.0, 0.0, 0.0, 0.0, 0.03, 0.1, 0.1, 0.1, 0.1, 0.1]}, "structures": {"about": "Cartesian positions in Å, both relaxed in r²SCAN. The doped one has the lowest site at the interface, and began from PET-MAD's relaxed structure. Atoms count from 1.", "cell": [[7.6993, 5.4442, 0.0], [-7.6993, 5.4442, 0.0], [0.0, 0.0, 60.3723]], "boundary_z": 37.36, "held_atoms": [1, 2, 3, 4, 13, 14, 15, 16, 25, 26, 27, 28, 37, 38, 39, 40, 49, 50, 51, 52, 53, 54, 55, 56, 190, 191, 193, 194, 208, 209, 211, 212, 226, 227, 229, 230], "clean": ["Si -1.937 8.172 7.717", "Si -3.861 4.068 7.717", "Si 7.688 5.440 9.626", "Si -1.936 6.799 9.626", "Si 1.914 2.717 11.548", "Si -0.011 9.523 11.548", "Si 3.839 5.439 13.472", "Si 1.914 1.356 13.472", "Si -1.936 2.718 15.397", "Si 3.839 4.078 15.397", "Si -0.010 5.439 17.322", "Si 5.764 6.801 17.322", "Si 1.913 2.728 7.717", "Si -0.012 9.512 7.717", "Si 3.838 5.440 9.626", "Si 1.913 1.355 9.626", "Si -1.936 2.718 11.548", "Si 3.838 4.078 11.548", "Si -0.011 5.439 13.473", "Si 5.763 6.801 13.472", "Si 1.914 8.162 15.396", "Si -0.011 4.079 15.397", "Si -3.860 5.440 17.321", "Si 1.914 6.800 17.321", "Si 1.913 8.172 7.717", "Si -0.012 4.067 7.717", "Si -3.861 5.440 9.626", "Si 1.913 6.799 9.626", "Si -1.936 8.162 11.548", "Si -3.861 4.078 11.548", "Si 7.688 5.439 13.471", "Si -1.936 6.801 13.472", "Si 1.914 2.718 15.397", "Si -0.011 9.523 15.396", "Si 3.839 5.439 17.322", "Si 1.914 1.357 17.322", "Si -1.937 2.728 7.717", "Si 3.838 4.068 7.717", "Si -0.011 5.440 9.626", "Si 5.763 6.800 9.626", "Si 1.914 8.162 11.548", "Si -0.011 4.078 11.548", "Si -3.861 5.439 13.472", "Si 1.914 6.801 13.472", "Si -1.935 8.162 15.397", "Si -3.860 4.079 15.397", "Si 7.689 5.440 17.320", "Si -1.935 6.801 17.322", "H -1.936 7.305 6.500", "H -3.862 4.935 6.500", "H 1.913 1.861 6.501", "H -0.012 10.379 6.500", "H 1.913 7.305 6.500", "H -0.012 4.935 6.501", "H -1.936 1.861 6.501", "H 3.838 4.935 6.501", "Si 1.914 8.162 19.245", "Si -0.010 4.079 19.248", "Si -3.860 5.440 21.171", "Si 1.915 6.800 21.169", "Si -1.934 8.161 23.096", "Si -3.860 4.079 23.096", "Si 7.689 5.441 25.011", "Si -1.935 6.800 25.022", "Si 1.916 2.719 26.953", "Si -0.009 9.522 26.929", "Si 3.842 5.436 28.877", "Si 1.915 1.363 28.883", "Si -1.944 2.722 30.797", "Si 3.851 4.063 30.800", "Si -1.935 8.162 19.246", "Si -3.860 4.079 19.246", "Si 7.689 5.440 21.167", "Si -1.935 6.800 21.171", "Si 1.915 2.718 23.099", "Si -0.010 9.523 23.089", "Si 3.841 5.439 25.023", "Si 1.915 1.358 25.025", "Si -1.938 2.720 26.947", "Si 3.841 4.078 26.949", "Si -0.011 5.435 28.881", "Si 5.762 6.803 28.871", "Si 1.909 8.163 30.771", "Si -0.017 4.080 30.818", "Si -1.935 2.718 19.246", "Si 3.840 4.079 19.247", "Si -0.010 5.439 21.173", "Si 5.764 6.801 21.171", "Si 1.915 8.162 23.092", "Si -0.010 4.079 23.099", "Si -3.861 5.440 25.021", "Si 1.915 6.799 25.016", "Si -1.934 8.160 26.947", "Si -3.862 4.082 26.947", "Si 7.690 5.448 28.841", "Si -1.933 6.797 28.873", "Si 1.913 2.721 30.821", "Si -0.007 9.532 30.751", "Si 1.915 2.718 19.247", "Si -0.010 9.523 19.244", "Si 3.840 5.439 21.172", "Si 1.915 1.357 21.173", "Si -1.935 2.718 23.096", "Si 3.840 4.078 23.097", "Si -0.010 5.439 25.026", "Si 5.764 6.802 25.021", "Si 1.916 8.160 26.937", "Si -0.010 4.077 26.953", "Si -3.863 5.441 28.875", "Si 1.915 6.795 28.858", "Si -1.920 8.156 30.798", "Si -3.868 4.080 30.800", "Si -0.016 5.416 32.767", "Si -1.931 1.365 32.726", "Si 1.970 8.216 34.485", "Si 0.027 4.072 34.738", "Si -3.828 5.177 36.768", "Si 1.849 7.325 36.621", "Si -3.853 5.446 32.722", "Si 1.914 6.763 32.666", "Si -2.017 8.195 34.639", "Si -3.829 4.114 34.658", "Si 0.054 10.661 36.359", "Si -2.172 6.932 36.632", "Si -0.839 9.582 38.281", "Si 3.836 5.439 32.712", "Si 1.926 1.373 32.760", "Si -1.928 2.738 34.653", "Si 3.776 4.157 34.702", "Si 0.058 5.795 36.368", "Si -1.783 1.261 36.507", "Si -0.927 5.861 38.452", "Si -0.009 0.020 32.652", "Si -1.951 6.802 32.733", "Si 1.923 2.638 34.775", "Si -0.028 9.418 34.446", "Si 3.695 5.748 36.577", "Si -5.761 6.617 36.711", "Si -0.884 2.389 38.343", "Si 3.460 3.811 37.837", "Ti -5.907 4.203 38.712", "Ti -2.708 4.162 39.197", "Si 3.177 4.163 40.140", "Si -0.045 4.115 39.810", "Ti -4.298 4.145 41.910", "Ti -1.010 4.147 42.243", "Si 5.409 4.145 40.952", "Si 4.766 4.153 43.231", "Si 1.624 4.154 42.867", "Si 0.838 9.595 41.258", "Si -0.685 9.585 44.054", "Si -5.241 4.147 44.416", "Ti 1.734 5.842 38.792", "Ti 5.031 5.885 39.145", "Si -4.489 6.006 39.908", "Si -0.051 0.528 39.714", "Ti 3.397 5.990 41.942", "Ti 6.713 5.953 42.242", "Si -2.392 5.982 40.961", "Si -2.950 5.960 43.251", "Si -6.068 5.946 42.853", "Si 0.809 5.967 41.312", "Si -0.700 5.972 44.057", "Si 2.452 5.966 44.427", "Ti 1.697 2.385 38.980", "Ti -2.565 7.814 39.154", "Si 3.210 7.746 39.802", "Si 0.053 7.771 39.653", "Ti -4.312 7.763 41.951", "Ti -0.957 7.783 42.200", "Si -2.394 2.307 40.921", "Si -2.949 2.338 43.232", "Si 1.637 7.789 42.833", "Si 0.769 2.312 41.362", "Si -0.705 2.331 44.064", "Si 2.441 2.332 44.429", "Ti -2.641 4.148 45.071", "Ti 0.670 4.152 45.345", "Si -1.275 9.592 46.350", "Si 3.281 4.152 45.997", "Ti -0.986 4.150 48.174", "Ti 2.315 4.150 48.453", "Si 0.960 9.592 47.187", "Si 0.353 9.594 49.489", "Si 4.948 4.151 49.139", "Si -3.594 4.150 47.578", "Ti 0.708 4.150 51.285", "Ti 3.945 4.150 51.566", "Si -5.113 4.150 50.340", "Si -5.576 4.150 52.676", "Si -1.013 9.594 52.303", "Si -1.942 4.149 50.745", "Si -3.331 4.150 53.500", "Si -0.195 4.150 53.872", "Ti 5.056 5.967 45.069", "Ti 0.673 0.514 45.343", "Si -1.281 5.969 46.355", "Si -4.418 5.962 45.999", "Ti 6.713 5.965 48.174", "Ti -5.383 5.964 48.455", "Si 0.956 5.967 47.187", "Si 0.351 5.966 49.490", "Si -2.754 5.965 49.140", "Si 4.107 5.963 47.577", "Ti 0.708 0.521 51.285", "Ti -3.752 5.963 51.568", "Si 2.586 5.966 50.338", "Si 2.124 5.965 52.676", "Si -1.013 5.965 52.303", "Si 5.756 5.965 50.746", "Si 4.368 5.965 53.500", "Si -0.195 0.521 53.872", "Ti -2.647 7.779 45.061", "Ti 0.677 7.780 45.339", "Si -1.287 2.333 46.361", "Si 3.283 7.781 45.998", "Ti -0.986 7.781 48.173", "Ti 2.317 7.780 48.454", "Si 0.953 2.332 47.187", "Si 0.351 2.336 49.490", "Si -2.751 2.336 49.141", "Si -3.595 7.779 47.579", "Ti 0.707 7.780 51.285", "Ti 3.947 7.779 51.566", "Si 2.587 2.335 50.339", "Si 2.124 2.336 52.676", "Si -1.013 2.336 52.303", "Si -1.943 7.779 50.749", "Si -3.331 7.780 53.500", "Si -0.195 7.780 53.872"], "doped": ["Si -1.937 8.172 7.648", "Si -3.861 4.068 7.648", "Si 7.688 5.440 9.556", "Si -1.936 6.799 9.556", "Si 1.915 2.720 11.478", "Si -0.010 9.526 11.479", "Si 3.841 5.446 13.403", "Si 1.916 1.364 13.404", "Si -1.933 2.728 15.328", "Si 3.842 4.089 15.329", "Si -0.007 5.454 17.253", "Si 5.768 6.815 17.254", "Si 1.913 2.728 7.648", "Si -0.012 9.512 7.647", "Si 3.838 5.440 9.557", "Si 1.913 1.355 9.557", "Si -1.935 2.721 11.478", "Si 3.840 4.081 11.480", "Si -0.009 5.447 13.403", "Si 5.766 6.808 13.404", "Si 1.917 8.172 15.327", "Si -0.008 4.089 15.330", "Si -3.856 5.454 17.252", "Si 1.918 6.815 17.253", "Si 1.913 8.172 7.648", "Si -0.012 4.067 7.648", "Si -3.861 5.440 9.556", "Si 1.913 6.799 9.556", "Si -1.935 8.164 11.478", "Si -3.860 4.082 11.480", "Si 7.690 5.446 13.402", "Si -1.934 6.808 13.404", "Si 1.917 2.728 15.328", "Si -0.008 9.533 15.328", "Si 3.843 5.454 17.253", "Si 1.918 1.371 17.254", "Si -1.937 2.728 7.648", "Si 3.838 4.068 7.648", "Si -0.011 5.440 9.557", "Si 5.763 6.800 9.557", "Si 1.915 8.165 11.477", "Si -0.010 4.082 11.481", "Si -3.859 5.447 13.402", "Si 1.916 6.808 13.404", "Si -1.933 8.172 15.327", "Si -3.858 4.089 15.328", "Si 7.693 5.454 17.251", "Si -1.932 6.815 17.254", "H -1.936 7.305 6.431", "H -3.862 4.935 6.431", "H 1.913 1.861 6.431", "H -0.012 10.379 6.431", "H 1.913 7.305 6.431", "H -0.012 4.935 6.431", "H -1.936 1.861 6.431", "H 3.838 4.935 6.431", "Si 1.919 8.179 19.176", "Si -0.006 4.097 19.180", "Si -3.855 5.462 21.101", "Si 1.920 6.822 21.102", "Si -1.928 8.187 23.028", "Si -3.854 4.104 23.026", "Si 7.696 5.470 24.943", "Si -1.928 6.829 24.955", "Si 1.924 2.752 26.885", "Si -0.001 9.555 26.863", "Si 3.850 5.473 28.811", "Si 1.922 1.401 28.816", "Si -1.933 2.758 30.738", "Si 3.860 4.106 30.737", "Si -1.930 8.180 19.177", "Si -3.856 4.097 19.178", "Si 7.695 5.462 21.099", "Si -1.930 6.822 21.104", "Si 1.921 2.744 23.031", "Si -0.004 9.548 23.023", "Si 3.847 5.468 24.955", "Si 1.922 1.387 24.958", "Si -1.930 2.752 26.882", "Si 3.849 4.111 26.884", "Si -0.003 5.470 28.816", "Si 5.771 6.839 28.810", "Si 1.915 8.200 30.710", "Si -0.010 4.121 30.755", "Si -1.931 2.736 19.178", "Si 3.844 4.097 19.180", "Si -0.005 5.461 21.105", "Si 5.770 6.823 21.105", "Si 1.921 8.186 23.025", "Si -0.004 4.104 23.033", "Si -3.854 5.469 24.948", "Si 1.922 6.828 24.951", "Si -1.926 8.193 26.879", "Si -3.855 4.113 26.872", "Si 7.698 5.483 28.776", "Si -1.924 6.834 28.806", "Si 1.923 2.764 30.752", "Si 0.002 9.572 30.689", "Si 1.919 2.736 19.179", "Si -0.006 9.541 19.176", "Si 3.845 5.461 21.104", "Si 1.920 1.379 21.105", "Si -1.929 2.743 23.029", "Si 3.846 4.104 23.031", "Si -0.004 5.468 24.959", "Si 5.771 6.831 24.957", "Si 1.922 8.192 26.872", "Si -0.003 4.110 26.888", "Si -3.855 5.479 28.793", "Si 1.922 6.830 28.797", "Si -1.913 8.196 30.732", "Si -3.860 4.115 30.709", "Si -0.010 5.462 32.704", "Si -1.919 1.405 32.674", "Si 1.959 8.230 34.454", "Si 0.031 4.134 34.681", "Si -3.809 5.465 36.394", "Si 1.876 7.344 36.604", "Si -3.845 5.495 32.612", "Si 1.923 6.803 32.610", "Si -2.002 8.261 34.565", "Si -3.819 4.111 34.500", "Si 0.057 10.674 36.332", "Si -2.046 7.049 36.586", "Si -0.851 9.585 38.267", "Si 3.845 5.480 32.654", "Si 1.933 1.423 32.693", "Si -1.901 2.760 34.619", "Si 3.783 4.207 34.644", "Si 0.080 5.820 36.357", "Si -1.769 1.280 36.483", "Si -0.930 5.833 38.444", "Si 0.007 0.064 32.590", "Si -1.941 6.849 32.670", "Si 1.921 2.702 34.701", "Si -0.011 9.473 34.390", "Si 3.713 5.753 36.546", "Si -5.810 6.713 36.651", "Si -0.883 2.383 38.343", "Si 3.452 3.827 37.828", "Ti -5.951 4.151 38.748", "Ti -2.674 4.158 39.249", "Si 3.176 4.157 40.133", "Si -0.028 4.107 39.815", "Ti -4.293 4.136 41.914", "Ti -0.997 4.137 42.255", "Si 5.413 4.132 40.937", "Si 4.772 4.144 43.223", "Si 1.631 4.145 42.865", "Si 0.834 9.580 41.262", "Si -0.684 9.579 44.055", "Si -5.238 4.141 44.417", "Ti 1.737 5.844 38.788", "Ti 5.033 5.890 39.141", "Si -4.495 5.990 39.913", "Si -0.048 0.513 39.706", "Ti 3.403 5.982 41.939", "Ti 6.717 5.945 42.239", "Si -2.385 5.976 40.966", "Si -2.946 5.954 43.253", "Si -6.065 5.937 42.853", "Si 0.812 5.963 41.309", "Si -0.694 5.966 44.059", "Si 2.456 5.958 44.427", "Ti 1.706 2.371 38.974", "Ti -2.564 7.794 39.129", "Si 3.221 7.732 39.796", "Si 0.040 7.761 39.654", "Ti -4.309 7.753 41.943", "Ti -0.960 7.774 42.206", "Si -2.385 2.300 40.927", "Si -2.945 2.329 43.233", "Si 1.639 7.780 42.832", "Si 0.776 2.301 41.360", "Si -0.699 2.323 44.065", "Si 2.445 2.325 44.428", "Ti -2.639 4.142 45.070", "Ti 0.674 4.144 45.344", "Si -1.274 9.587 46.350", "Si 3.284 4.145 45.996", "Ti -0.984 4.145 48.174", "Ti 2.317 4.146 48.453", "Si 0.961 9.587 47.186", "Si 0.353 9.591 49.489", "Si 4.949 4.147 49.139", "Si -3.591 4.145 47.577", "Ti 0.708 4.149 51.285", "Ti 3.945 4.148 51.566", "Si -5.112 4.147 50.340", "Si -5.576 4.150 52.676", "Si -1.013 9.594 52.304", "Si -1.942 4.147 50.745", "Si -3.331 4.150 53.500", "Si -0.195 4.150 53.872", "Ti 5.058 5.960 45.068", "Ti 0.676 0.508 45.343", "Si -1.278 5.963 46.355", "Si -4.416 5.956 45.998", "Ti 6.716 5.961 48.174", "Ti -5.382 5.960 48.456", "Si 0.959 5.963 47.187", "Si 0.352 5.963 49.489", "Si -2.752 5.962 49.140", "Si 4.109 5.958 47.576", "Ti 0.708 0.519 51.285", "Ti -3.752 5.961 51.568", "Si 2.586 5.963 50.339", "Si 2.124 5.965 52.676", "Si -1.013 5.965 52.304", "Si 5.757 5.963 50.747", "Si 4.368 5.965 53.500", "Si -0.195 0.521 53.872", "Ti -2.645 7.772 45.061", "Ti 0.680 7.775 45.338", "Si -1.284 2.327 46.360", "Si 3.286 7.774 45.998", "Ti -0.985 7.776 48.173", "Ti 2.319 7.777 48.454", "Si 0.955 2.326 47.187", "Si 0.352 2.333 49.491", "Si -2.750 2.332 49.142", "Si -3.593 7.774 47.578", "Ti 0.707 7.778 51.284", "Ti 3.948 7.777 51.567", "Si 2.587 2.332 50.339", "Si 2.124 2.336 52.676", "Si -1.013 2.336 52.304", "Si -1.943 7.777 50.749", "Si -3.331 7.780 53.500", "Si -0.195 7.780 53.872", "H -3.877 4.384 37.566"]}, "run_times": ["r²SCAN relaxation in our DFT code, 34 runs (230 to 231 atoms): 370 to 1,251 s each on 16 vCPUs (AMD EPYC, Intel Xeon).", "search of the dopant's sites with the learned potential PET-MAD (230 atoms): 1,069 s on 16 vCPUs (Intel Xeon).", "r²SCAN single point in our DFT code, 20 runs (2 to 231 atoms): 3 to 922 s each on 16 vCPUs (AMD EPYC).", "r²SCAN relaxation in our DFT code, 8 runs (231 to 461 atoms): 510 to 1,519 s each on 32 vCPUs (AMD EPYC).", "r²SCAN single point in our DFT code, 5 runs (231 to 461 atoms): 453 to 569 s each on 32 vCPUs (AMD EPYC).", "HSE06 single point in our DFT code, 5 runs (230 to 231 atoms): 291 to 815 s each on 60 vCPUs (AMD EPYC, Intel Xeon).", "HSE06 single point in our DFT code, 5 runs (230 to 231 atoms): 186 to 268 s each on 32 vCPUs (AMD EPYC).", "r²SCAN band edges of a bulk crystal in our DFT code, 2 runs (2 atoms): 5 s each on 16 vCPUs (AMD EPYC).", "HSE06 band edges of a bulk crystal in our DFT code (2 atoms): 7 s on 16 vCPUs (AMD EPYC)."]}